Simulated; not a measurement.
{"series": "The resistivity of foreign atoms between the sites of Al", "what_changes": "the foreign element", "about": "These values are gathered from the members' own records, and the series may have further members that aren't given here. A pair of members is compared in the methods that have both. The methods disagree on it if two put it in opposite orders, each by more than any stated margin, and it's otherwise too close to tell if one is within that margin. Signs are counted likewise. A percentage is null where the mean size is within the margin. Agreement between methods doesn't show that they're right.", "quantities": [{"quantity": "the added resistivity in the dilute limit, in µΩ·cm per at.%, as a mean over directions", "methods_and_checks": ["The cold residual resistivity of a lone relaxed defect, by plane-wave PAW DFT, with no spin–orbit coupling. This method passed its lab check on elemental metals. The main method differed from the measured residual resistivities of 67 solutes and vacancies, in 12 elemental metals, by 30% on average, where our limit for passing is 35%. The 6 vacancies were off by a factor of 1.6 on average (5 too high), and the 12 solutes in cobalt by a factor of 1.6 on average (11 too low). The worst was a magnetic solute, too low by a factor of 4.9 in r²SCAN, but within a quarter in three other functionals. The main method differed from 6 less certain values, among them Ru's only two, by a factor of 2.3 on average. We found no measurement for Rh, Ir or a compound."], "members": [{"member": "H", "r²SCAN": 0.863, "PBEsol": 0.677, "RPBE": 0.68, "LAK": 0.911}, {"member": "B", "r²SCAN": 3.35, "PBEsol": 2.75, "RPBE": 2.7, "LAK": 3.54}, {"member": "N", "r²SCAN": 3.8, "PBEsol": 3.69, "RPBE": 3.65, "LAK": 3.94}, {"member": "O", "r²SCAN": 3.14, "PBEsol": 3.03, "RPBE": 2.99, "LAK": 3.23}, {"member": "F", "r²SCAN": 2.75, "PBEsol": 2.56, "RPBE": 2.53, "LAK": 2.84}, {"member": "P", "note": "A host atom has moved 0.87 Å from its site, so the name says only how the defect began, and the method is less reliable for it. Its r²SCAN energy of formation is about 0.5 eV lower than in the small cell, and so may not have converged.", "r²SCAN": 4.34, "PBEsol": 3.88, "RPBE": 3.9, "LAK": 4.55}, {"member": "S", "note": "Its r²SCAN energy of formation is about 0.5 eV lower than in the small cell, and so may not have converged.", "r²SCAN": 4.6, "PBEsol": 4.41, "RPBE": 4.39, "LAK": 4.81}], "agreement": {"margin": 0.1, "all methods": {"on_each_member's_sign": {"agree": 7, "disagree": 0}, "on_each_pair's_order": {"agree": 20, "disagree": 1}}, "PBEsol against r²SCAN": {"on_each_member's_sign": {"agree": 7, "disagree": 0}, "on_each_pair's_order": {"agree": 20, "disagree": 1}, "mean_difference": -0.264, "mean_absolute_difference_as_percent_of_the_mean_size": 8.1, "mean_absolute_difference_in_changes_between_members_as_percent_of_their_mean_size": 14.4}, "RPBE against r²SCAN": {"on_each_member's_sign": {"agree": 7, "disagree": 0}, "on_each_pair's_order": {"agree": 20, "disagree": 1}, "mean_difference": -0.286, "mean_absolute_difference_as_percent_of_the_mean_size": 8.8, "mean_absolute_difference_in_changes_between_members_as_percent_of_their_mean_size": 14.1}, "LAK against r²SCAN": {"on_each_member's_sign": {"agree": 7, "disagree": 0}, "on_each_pair's_order": {"agree": 21, "disagree": 0}, "mean_difference": 0.14, "mean_absolute_difference_as_percent_of_the_mean_size": 4.3, "mean_absolute_difference_in_changes_between_members_as_percent_of_their_mean_size": 5.5}}}]}